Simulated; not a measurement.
{"formula": "TlPmCdCl6", "space_group": "P-31c", "property": "effective masses", "method": {"name": "r²SCAN+rVV10 without spin–orbit coupling or phonons, as the bare bands' conductivity masses, averaged over each edge's carriers at 300 K", "program": "Our DFT code and BoltzTraP2 26.3.1", "known_error": "We have no test with 4f electrons in the core, and in our tests against HSE06 with spin–orbit coupling, r²SCAN's mean masses were 8% off for the electrons of 12 semiconductors and 13% off for the holes of nine, which were mostly too light."}, "notes": ["A carrier's mass is the harmonic mean over directions.", "The distance to the next band is the least at one k-point, among the states within 0.1 eV of the edge.", "Spin–orbit coupling on its heavy atoms can change the masses markedly.", "Real 4f levels, which are left out, can lie within the gap, and then take the place of a band edge.", "The remaining notes are on the crystal's structure and ground state.", "Pm is calculated as trivalent, with its 4f electrons held in the core, so their moment and levels are left out. Its PAW file is pslibrary's, regenerated with an added f projector that was set by agreement with VASP.", "The gap in r²SCAN+rVV10 is usually too narrow, but the 4f levels that are left out, above all Pr's and Tb's, can really lie inside a wide gap, and make the real one narrower still.", "The ground state's values with spin–orbit coupling are our DFT code's without it, plus the changes that VASP finds in r²SCAN, since our DFT code can't add it with our PAW files that hold 4f electrons in the core."], "values": {"electron_mass_mₑ": 0.85, "electron_masses_by_direction_mₑ": {"in the ab plane": 0.69, "along c": 1.6}, "electron_density_of_states_mass_mₑ": 0.86, "effective_density_of_conduction_states_at_300_K_per_cm3": 2e+19, "conduction_bottom_at": "Γ", "distance_to_the_next_conduction_band_eV": 0.07, "hole_mass_mₑ": 1.4, "hole_masses_by_direction_mₑ": {"in the ab plane": 1.8, "along c": 0.95}, "hole_density_of_states_mass_mₑ": 2.1, "effective_density_of_valence_states_at_300_K_per_cm3": 7.6e+19, "valence_top_at": "Γ", "distance_to_the_next_valence_band_eV": 0.33}, "structure": {"cell": {"a": 6.983, "c": 13.2}, "sites": [["Tl", "2b", 0, 0, 0], ["Pm", "2c", "1/3", "2/3", 0.25], ["Cd", "2d", "2/3", "1/3", 0.25], ["Cl", "12i", 0.0098, 0.3803, 0.6336]], "relaxed_in": "r²SCAN+rVV10", "starting_structure": "a calculated one from the Alexandria database"}, "ground_state": {"method": "r²SCAN+rVV10", "program": "our DFT code", "energy_above_hull_meV_per_atom": 76, "magnetic_order_without_4f_moments": "none"}, "run_times": {"this_property": ["Our DFT code, r²SCAN+rVV10 single point with band energies, 6 runs (18 atoms, 32 k-points): from 8 s (bands at 26 k-points) to 55 s (bands at 320 k-points) on 16 vCPUs, summing to 2.8 min.", "BoltzTraP2, band interpolation and Boltzmann transport (18 atoms, 4 bands, 246 irreducible k-points): 12 s on 4 vCPUs (Intel Xeon).", "Together these used 46 vCPU-minutes."]}}